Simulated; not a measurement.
{"formula": "Cr3(PO4)2", "space_group": "P2_1/c", "property": "magnetic ground state among collinear orders", "method": {"name": "r²SCAN+U (U = 1 eV on Cr)", "program": "dft", "known_error": "On oxides and halides with a U in our tests, it told rightly whether a magnet has a net moment or is an antiferromagnet in 158 of 184, missed measured ordered moments by 0.3 μB on average, and gave an order to 10 of 11 that really have none. Its competing phases and elements may have used one too. Put on one zero, their energies agreed within 0.13 meV per atom in nine of ten, but about one magnetic run in fifty ended in another state."}, "notes": ["The moments are spins alone, and a site's is that within a sphere whose radius is about 0.4 of its atom's shortest bond.", "A label such as Cr1 counts that element's sites, in the structure's order.", "In our tests on oxides, the gap in r²SCAN with a U missed measured ones by 0.5 eV on average, and was about as often too wide as too narrow."], "caution": "Some of these results are doubtful; see the notes after them.", "values": {"magnetic_order": "antiferromagnetic", "kind_of_order_is_decided_in_this_method": true, "net_moment_μB_per_formula_unit": 0.0, "site_moments_μB": {"Cr1": [3.16, -3.16], "Cr2": [3.14, -3.14]}, "list_of_orders": [{"order": "the ground state's order (spins opposed in all of the Cr2–Cr2 pairs at 3.11 Å, all of the Cr1–Cr2 pairs at 3.43 Å, none at 3.70 Å and half at 3.73 Å)", "energy_meV_per_magnetic_atom": -18.1}, {"order": "spins opposed in all of the Cr2–Cr2 pairs at 3.11 Å, all of the Cr1–Cr2 pairs at 3.43 Å, all at 3.70 Å and half at 3.73 Å", "energy_meV_per_magnetic_atom": -15.9}, {"order": "spins opposed in none of the Cr2–Cr2 pairs at 3.11 Å, all of the Cr1–Cr2 pairs at 3.43 Å, all at 3.70 Å and none at 3.73 Å", "energy_meV_per_magnetic_atom": -12.6}, {"order": "parallel spins", "energy_meV_per_magnetic_atom": 0}]}, "structure": {"cell": {"a": 4.97, "b": 9.514, "c": 8.099, "beta": 126.84}, "sites": [["Cr", "2a", 0, 0, 0], ["Cr", "4e", 0.2042, 0.1217, 0.6505], ["P", "4e", 0.3421, 0.6814, 0.3496], ["O", "4e", 0.0971, 0.5842, 0.1629], ["O", "4e", 0.2171, 0.6696, 0.817], ["O", "4e", 0.3124, 0.1768, 0.1141], ["O", "4e", 0.3835, 0.6154, 0.5397]], "relaxed_in": "r²SCAN+U (U = 1 eV on Cr)", "starting_structure": "a calculated one from the Materials Project"}, "ground_state": {"method": "r²SCAN+U", "program": "dft", "energy_above_hull_meV_per_atom": 41}, "notes_on_the_results": {"notes": ["By their coarse meshes of k-points, the list's energies can be several meV off.", "The crystal's relaxation moved far from the starting structure.", "Spins are opposed in all of the Cr2–Cr2 pairs at 3.08 Å and in all of the Cr1–Cr2 pairs at 3.40 Å.", "This is the lowest state found from 25 collinear starts. The list's distances and energies, per Cr, are from rougher runs with fewer k-points, on the structure relaxed from parallel spins. With the two compared states relaxed and with the full k-points, this state lies 19.8 meV per Cr below parallel spins. The list leaves out further states, from −12.2 up.", "The electrons with a U may settle in several states, and this is the lowest that a search found in this cell."]}}